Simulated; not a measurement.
{"formula": "Sb2Se2S", "space_group": "R3m", "property": "Raman spectrum", "method": {"name": "harmonic modes at Γ, from force constants by displacements in r²SCAN+rVV10, and Born charges and Raman tensors by perturbation theory in r²SCAN, with Placzek's formula for a powder's areas at 532 nm and 300 K, off resonance", "program": "The DFT code, with our own scripts for the modes, their symmetries and their areas", "known_error": "In our tests on 40 insulators, half of 110 measured Raman lines were met within 1.4%, and nine in ten within 7%."}, "notes": ["Strongest means of largest area. Widths aren't calculated, and a narrow line may stand taller.", "Only a few kinds of bond are examined in naming a mode's motion, so it may also stretch others.", "Polar modes are given at their transverse frequencies, with only the Raman area that is scattered within about 15 cm⁻¹ of those. Their longitudinal and oblique waves scatter at other frequencies, and are left out of the lines, the total and the shares.", "Stability away from Γ wasn't calculated.", "The values leave out spin–orbit coupling.", "The remaining notes are on the crystal's structure and ground state.", "Without spin–orbit coupling, a narrow gap in r²SCAN+rVV10 of a compound of Sb, Te, Hg or Tl can be too wide as well as too narrow.", "With spin–orbit coupling a gap in r²SCAN+rVV10 is usually too narrow, so it needn't be nearer the real one than the gap without."], "caution": "Some of these results are doubtful; see the notes after them.", "values": {"lines_allowed_by_symmetry": 8, "strongest_line_cm-1": null, "strongest_line_percent_of_area": null, "strongest_line_efficiency_1e-9_per_cm_per_sr": null, "total_efficiency_1e-9_per_cm_per_sr": null, "lines": [{"frequency_cm-1": 48, "symmetry": "E", "area_percent_of_strongest": null, "kinetic_energy_and_motion": "Sb 79%, Se 21%"}, {"frequency_cm-1": 67, "symmetry": "E", "area_percent_of_strongest": null, "kinetic_energy_and_motion": "Sb 49%, Se 34%, S 17%; stretches Sb–Se"}, {"frequency_cm-1": 95, "symmetry": "A1", "area_percent_of_strongest": null, "kinetic_energy_and_motion": "Sb 62%, Se 27%"}, {"frequency_cm-1": 136, "symmetry": "E", "area_percent_of_strongest": null, "kinetic_energy_and_motion": "Se 89%; stretches Sb–Se"}, {"frequency_cm-1": 158, "symmetry": "A1", "area_percent_of_strongest": null, "kinetic_energy_and_motion": "Se 83%; stretches Sb–Se"}, {"frequency_cm-1": 176, "symmetry": "E", "area_percent_of_strongest": null, "kinetic_energy_and_motion": "S 75%, Se 19%; stretches Sb–S"}, {"frequency_cm-1": 205, "symmetry": "A1", "area_percent_of_strongest": null, "kinetic_energy_and_motion": "Se 50%, Sb 44%; stretches Sb–Se"}, {"frequency_cm-1": 256, "symmetry": "A1", "area_percent_of_strongest": null, "kinetic_energy_and_motion": "S 73%, Sb 24%; stretches Sb–S"}], "optical_modes_by_where_symmetry_allows_them": {"Raman and infrared": "4A1 + 4E"}, "mean_electronic_permittivity": 19.76}, "structure": {"cell": {"a": 3.983, "c": 28.615}, "sites": [["Sb", "3a", 0, 0, 0], ["Sb", "3a", 0, 0, 0.2004], ["Se", "3a", 0, 0, 0.388], ["Se", "3a", 0, 0, 0.5997], ["S", "3a", 0, 0, 0.8189]], "relaxed_in": "r²SCAN+rVV10", "starting_structure": "a calculated one from the Alexandria database"}, "ground_state": {"method": "r²SCAN+rVV10", "program": "dft", "energy_above_hull_meV_per_atom": 47, "magnetic_order": "none"}, "notes_on_the_results": {"notes": ["In r²SCAN+rVV10 the least direct gap is only 0.52 eV, under our limit of 0.7 eV, below which a response of third order depends strongly on the gap, and may not be converged. So the lines' areas are unsettled, and nothing that rests on them counts as a value.", "Its lines under 50 cm⁻¹ aren't counted among the strongest, in the shares or in the efficiencies. They lie close to the laser's own line, and their areas go nearly as the inverse square of an unsure frequency. As calculated, and in percent of the strongest line above 50 cm⁻¹, the area is 84 at 48 cm⁻¹.", "By the unsettled areas, the line of largest area above 50 cm⁻¹, at 176 cm⁻¹ and of symmetry E, has an efficiency of 87445 × 10⁻⁹ per cm and steradian, and 26% of the area of all the transverse lines above 50 cm⁻¹. Together, they have 336061 × 10⁻⁹ per cm and steradian.", "The line at 136 cm⁻¹ is 79% as strong as the strongest, so the calculation's error could make them change places.", "For the three strongest lines above 50 cm⁻¹ by the unsettled areas, the sites with at least 15% of the kinetic energy are: S (75%) and Se2 (15%) in the E line at 176 cm⁻¹; Se1 (56%) and Se2 (33%) in the E line at 136 cm⁻¹; S (73%) and Sb2 (20%) in the A1 line at 256 cm⁻¹. An element's sites are numbered in the structure's order.", "With a least direct gap of only 0.52 eV in r²SCAN+rVV10, the Raman strengths are rough, and in our test a gap of 1.2 eV gave ZnO the wrong strongest line. They grow fast as a gap narrows, so any error in the gap shows in them, and a laser of 2.33 eV that is near the real gap, or above it, gives other strengths, by resonance.", "The remaining notes are on the crystal's structure and ground state.", "Another structure of this formula, one from OQMD in space group R-3m, lies 23 meV per atom below the crystal."]}, "run_times": {"this_property": ["r²SCAN+rVV10 finite-difference Γ-point phonons with their ground state, 2 runs (5 atoms): 59 s (392 k-points) and 1.7 min (1,350 k-points) on 16 vCPUs (AMD EPYC).", "r²SCAN DFPT permittivity and Born charges with their ground state (5 atoms, 392 k-points, 2,646-point k-mesh for the density and further k-points of its own for the field's response): 70 s on 16 vCPUs (AMD EPYC).", "r²SCAN DFPT Raman tensors and χ⁽²⁾ with their ground state (5 atoms, 6×6×6 k-mesh, 16×16×16 k-mesh for the density and further k-points of its own for the field's response): 8.9 min on 16 vCPUs (Intel Xeon).", "Together these used 3.4 vCPU-hours."]}}